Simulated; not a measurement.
{"formula": "AgI", "space_group": "P4/nmm", "property": "effective masses", "method": {"name": "r²SCAN+rVV10 without spin–orbit coupling or phonons, as the bare bands' conductivity masses, averaged over each edge's carriers at 300 K", "program": "The DFT code and BoltzTraP2 26.3.1", "known_error": "In our tests against HSE06 with spin–orbit coupling, r²SCAN's mean masses were 8% off for the electrons of 12 semiconductors and 13% off for the holes of nine, which were mostly too light."}, "notes": ["A carrier's mass is the harmonic mean over directions.", "The distance to the next band is the least at one k-point, among the states within 0.1 eV of the edge.", "Spin–orbit coupling on its heavy atoms can change the masses markedly.", "Spin–orbit coupling splits a degenerate valence top, and can make the holes' density-of-states mass lighter.", "The remaining notes are on the crystal's structure and ground state.", "r²SCAN+rVV10 puts Cu's and Ag's filled d levels too high, so such a compound's gap is typically 1 to 2 eV too narrow, and can close.", "With spin–orbit coupling a gap in r²SCAN+rVV10 is usually too narrow, so it needn't be nearer the real one than the gap without."], "values": {"electron_mass_mₑ": 0.24, "electron_masses_by_direction_mₑ": {"in the ab plane": 0.24, "along c": 0.26}, "electron_density_of_states_mass_mₑ": 0.24, "effective_density_of_conduction_states_at_300_K_per_cm3": 2.9e+18, "conduction_bottom_at": "Γ", "distance_to_the_next_conduction_band_eV": 2.58, "hole_mass_mₑ": 0.74, "hole_masses_by_direction_mₑ": {"in the ab plane": 0.69, "along c": 0.85}, "hole_density_of_states_mass_mₑ": 1.5, "effective_density_of_valence_states_at_300_K_per_cm3": 4.4e+19, "valence_top_at": "Γ", "distance_to_the_next_valence_band_eV": 0.0}, "measured": ["Measured on AgI (phase not stated): electron mass 0.53 m_e (weighted average over directions)."], "structure": {"origin_choice": 2, "cell": {"a": 4.394, "c": 6.44}, "sites": [["Ag", "2a", 0.75, 0.25, 0], ["I", "2c", 0.25, 0.25, 0.2912]], "relaxed_in": "r²SCAN+rVV10", "starting_structure": "a calculated one from the Materials Project"}, "ground_state": {"method": "r²SCAN+rVV10", "program": "dft", "energy_above_hull_meV_per_atom": 0, "magnetic_order": "none"}, "notes_on_the_results": {"notes": ["Two bands meet at the valence top, to within 5 meV."]}, "run_times": {"this_property": ["r²SCAN+rVV10 single point with band energies, 6 runs (4 atoms, 72 k-points): from 7 s (bands at 50 k-points) to 16 s (bands at 320 k-points) on 4 vCPUs (AMD EPYC), summing to 68 s.", "BoltzTraP2, band interpolation and Boltzmann transport (4 atoms, 3 bands, 565 irreducible k-points): 23 s on 4 vCPUs (AMD EPYC).", "Together these used 6.1 vCPU-minutes."]}}